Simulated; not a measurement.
{"fragment": "CH3C(CH)N", "formula": "C3H4N", "face": "Mo(111)", "about": "Part of a network of reactions for the thermal atomic layer deposition of Mo on itself. The slab was cut from the crystal at rev-vdW-DF2's lattice (a = 3.149 Å), and is 9.7 Å thick, with its lowest 50% of atoms held. In rev-vdW-DF2 its surface energy is 8% above that of the lowest face that was tried, (110). In rev-vdW-DF2's tests of this slab with Cl, CO and an adatom, a finer k-mesh than the energies' moved an energy of adsorption by up to 0.03 eV (1.5%), a wider cell (where the site was the same) by 0.010 eV (0.6%), and more held layers by 0.06 eV (3.7%), where the percentages are of those energies' mean size.", "method": "Plane-wave PAW DFT. rev-vdW-DF2 made the structures and vibrations, from starts that learned potentials proposed, and r²SCAN+rVV10, optB88-vdW and RPBE are single points on those structures. optB88-vdW is close kin to rev-vdW-DF2, so their agreement shows little, and RPBE has no dispersion, so it binds large fragments too weakly. A star marks what is adsorbed. Each fragment is alone in its cell on a clean face, where a film that grows is crowded and rough. Energies are electronic, with no zero-point energy unless they say so. The slab is Mo84, with its lowest 42 atoms held, in a cell of 1.20 nm² by 27.5 Å, with a dipole correction. Its k-mesh is 2×2 shifted for structures and 3×3 shifted for energies, which are extrapolated from a Gaussian smearing of 0.2 eV. Each energy had a search for lower electronic states. rev-vdW-DF2's also tested for a magnet, and the other methods have spin only where it found one. Free molecules and solids were relaxed in rev-vdW-DF2 too, in cells and meshes of their own, and each method has one cutoff for them and the slab. Atoms count as bonded within 1.22 times the sum of their covalent radii plus 0.1 Å, and hollows of different stacking aren't told apart. Wavenumbers are with the slab held still, so by the reduced mass the stretch of a bond to one of its atoms is too low, by up to about half where that atom is much the lighter.", "search": "The learned potential PET-MAD relaxed 112 starts, which were made by docking it at random sites. It then tried 64 changes to the lowest. Another learned potential relaxed 144 more starts. DFT relaxed 2 of the proposed structures.", "known_errors": ["Against 9 binding energies of H, O and small molecules on Ru, Rh and Ir, derived from measurements, the mean absolute error was 0.33 eV (29% of the mean size) in rev-vdW-DF2, 0.49 (43%) in r²SCAN+rVV10, 0.33 (29%) in optB88-vdW and 0.29 (25%) in RPBE. In rev-vdW-DF2, all of them were too strong. RPBE's error is mostly that of NH₃ and two alkanes, which it binds too weakly or not at all. In rev-vdW-DF2, 7 differences between them of over 0.2 eV (0.61 on average) were 25% off, and 100% had the right sign. So rev-vdW-DF2 missed our pass mark (0.2 eV and 25%, with differences under 50% off and 85% right in sign). Trends between faces are barely tested. No measured case had a halogen, a precursor or a large ligand, or was on Mo or a compound.", "A random 75 early fragments were searched again, about three times as hard and from another seed. In rev-vdW-DF2 that found a state over 0.1 eV lower (3% of a mean formation energy) in 6 of them, by at most 0.8 eV. The larger ones among them had had about 50 to 65 starts on PET-MAD, where later ones have 112."], "first_starts_that_became_something_else_on_PET-MAD": {"CH3C(C)N* + H*": 6, "cyclo[C(CH3)CHN]*": 1}, "formation_energy_eV": {"reaction": "3 CH4(g) + NH3(g) → CH3C(CH)N* + 5.5 H2(g)", "rev-vdW-DF2": 1.16, "r²SCAN+rVV10": 1.47, "optB88-vdW": 1.19, "RPBE": 2.68, "range": "1.52 eV, 94% of their mean size (0.31 eV without RPBE)", "signs": "agree"}, "in_rev-vdW-DF2": {"bonded": "C to 3 Mo; C to 1 Mo; N to 4 Mo", "bonds_to_the_slab_Å": {"C1–Mo(s)": [2.24, 2.4, 2.5], "C3–Mo(s)": [2.31], "N8–Mo(s)": [2.13, 2.15, 2.21, 2.22]}, "own_bonds_Å": {"C1–H2": 1.1, "C1–C3": 1.43, "C3–C4": 1.5, "C4–H5": 1.1, "C4–H6": 1.1, "C4–H7": 1.1, "C3–N8": 1.4}, "bader_charge_e": -1.54, "bader_charges_e": {"C1": -0.56, "H2": 0.01, "C3": 0.25, "C4": 0.02, "H5": 0.02, "H6": 0.02, "H7": 0.01, "N8": -1.3}, "work_function_eV": {"clean": 4.27, "with_it": 3.94}, "d_band_centre_of_the_bonded_atoms_when_clean_eV": -0.16, "largest_move_of_a_slab_atom_Å": 0.18, "wavenumbers_cm-1": "96 136 169 215 287 334 357 464 531 604 796 856 968 990 1074 1232 1294 1347 1421 1427 2921 2955 2984 3023", "poses_and_their_eV_above_it_on_the_structures_mesh": [["C to 3 Mo; C to 1 Mo; N to 4 Mo", 0.0], ["C to 2 Mo; C to 1 Mo; N to 2 Mo", 1.0]], "structure_Å": "C1 0.00 0.00 1.29; H2 -0.63 0.01 2.20; C3 1.34 0.41 1.56; C4 1.91 0.63 2.93; H5 1.16 1.05 3.61; H6 2.25 -0.32 3.36; H7 2.78 1.31 2.89; N8 2.20 0.49 0.46; Mo(s) -1.03 0.27 -0.67; Mo(s) 0.71 2.08 0.09; Mo(s) -0.07 -2.05 0.05; Mo(s) 1.58 -0.21 -1.47; Mo(s) 3.35 1.88 -0.68; Mo(s) 4.03 -0.69 -0.02"}, "run_times": ["a search for a fragment's poses with the learned potential PET-MAD (92 atoms): 384 s on 16 vCPUs (Intel Xeon).", "relaxations with a learned potential, and not DFT (92 atoms): 25 s on one shared H100.", "rev-vdW-DF2 relaxation of a slab, 3 runs (84 to 92 atoms): 71 to 644 s each on 16 vCPUs (Intel Xeon).", "rev-vdW-DF2 single point on a slab, with a search for lower electronic states, 3 runs (84 to 92 atoms): 73 to 955 s each on 16 vCPUs (AMD EPYC, Intel Xeon).", "r²SCAN+rVV10 single point on a slab, with a search for lower electronic states, 2 runs (84 to 92 atoms): 220 to 257 s each on 16 vCPUs (AMD EPYC).", "optB88-vdW single point on a slab, with a search for lower electronic states, 2 runs (84 to 92 atoms): 70 to 80 s each on 16 vCPUs (AMD EPYC).", "RPBE single point on a slab, with a search for lower electronic states, 2 runs (84 to 92 atoms): 80 to 83 s each on 16 vCPUs (AMD EPYC).", "rev-vdW-DF2 force constants of an adsorbate by finite differences in the DFT code, 2 runs (92 atoms): 1,133 to 1,336 s each on 16 vCPUs (Intel Xeon)."]}